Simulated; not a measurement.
{"formula": "MgZrPtCu", "space_group": "F-43m", "property": "optical response and colour of a metal", "method": {"name": "r²SCAN", "program": "dft", "known_error": "In our tests on 21 metals, its reflectance near 633 nm missed the measured one by 4 percentage points in the median, but by 19 to 28 in copper, TiN and AuAl₂, and in an earlier test by 38 in VN."}, "notes": ["The spectrum is that of independent particles, without local fields or spin–orbit coupling. The free electrons' damping isn't calculated, but taken as 0.1 eV. The transitions between bands are smeared by 0.1 eV, and their lifetimes, which would smooth peaks and dips, are left out.", "A reflectance is a flat surface's at normal incidence, and the colour is that of its mirror reflection in daylight. They and ε are means over polarisations. The film is free-standing and has that mean ε, and the sunlight is AM1.5G. The sphere is far smaller than the wavelength, and a value for a range is a mean over photon energy. The dip is the lowest clear local minimum from 390 to 750 nm, and its place is only rough.", "r²SCAN puts the filled d bands of Cu too high, so any transitions from them begin too low, in a true metal by some tenths of an eV.", "The lowest plasmon is taken as the first energy at which ε₁ rises through zero with an ε₂ under 2, or under 5 if that zero is sharp. The strongest peak of energy loss can lie far higher. Over 8 eV ε₁ often grazes zero, so the plasmon can be many eV wide, and another zero could have counted. Its energy hasn't been tested against measurement."], "structure": {"cell": {"a": 6.442}, "sites": [["Mg", "4a", 0, 0, 0], ["Zr", "4b", 0.5, 0.5, 0.5], ["Pt", "4c", 0.25, 0.25, 0.25], ["Cu", "4d", 0.75, 0.75, 0.75]], "relaxed_in": "r²SCAN", "starting_structure": "a calculated one from the Alexandria database"}, "values": {"unscreened_plasma_energy_of_free_electrons_eV": 4.74, "lowest_plasmon_eV": 13.47, "interband_onset_eV": null, "reflectance_percent": {"450 nm": 43, "550 nm": 45, "633 nm": 43, "650 nm": 41}, "permittivity_at_633_nm": {"ε1": 3.5, "ε2": 13}, "dip_in_reflectance": {"wavelength_nm": 410, "reflectance_percent": 39}, "interband_ε2": {"0.5 eV": 59, "0.75 eV": 33, "1 eV": 28, "1.25 eV": 20, "1.5 eV": 14, "2 eV": 14, "3 eV": 11, "5 eV": 11}, "colour_CIELAB": {"L*": 73, "a*": -1, "b*": 3, "C*": 3}, "sunlight_absorbed_by_an_opaque_piece_percent": 44, "daylight_through_a_10_nm_film_percent": 32, "absorption_of_a_small_sphere_in_water_um2_per_um3": {"400 to 700 nm": 18, "700 to 1350 nm": 8.0}, "mean_interband_ε2_from_800_to_2500_nm": 28}, "ground_state": {"method": "r²SCAN", "program": "dft", "energy_above_hull_meV_per_atom": 27, "magnetic_order": "none"}, "notes_on_the_results": {"notes": ["The mean ε₁ first rises through zero at 1.81 eV, but with an ε₂ of 11 that is too damped to count as a plasmon. The lowest zero that is sharp, or has little loss, is the plasmon at 13.47 eV.", "Up to 8 eV, the mean ε₂ of the transitions between bands has local peaks of 15 at 2.1 eV, 15 at 3.3 eV and 12 at 4.9 eV. It is already over 1 at 0.3 eV, the lowest energy that is looked at, so no onset is given. A clear window, in which it stays under 1 just above the plasmon, is looked for only where the plasmon lies under 5 eV.", "Between 0.5 and 5 eV, a small sphere of it in water absorbs with its most prominent peak at 3.59 eV, where its cross-section for each volume is 48 μm² per μm³ and ε is −1.2 + 7.3i. The sphere's plasmon needs ε₁ near −3.5 and a small ε₂."]}, "run_times": {"this_property": ["r²SCAN single point with independent-particle optics (4 atoms, 1,024 k-points, 62 bands, k·p interpolation between the k-points): 25 s on 4 vCPUs (AMD EPYC)."]}}